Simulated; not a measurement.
{"formula": "La4NiAg", "space_group": "P2_1/m", "property": "relaxed structure and formation energy", "method": {"name": "r²SCAN", "program": "dft", "known_error": "On alloys and other crystals with few anions or none in our tests, it missed measured formation enthalpies by 0.05 eV per atom and volumes by 1.5% on average. Its competing phases and elements may have used any of our builds. Put on one zero, their energies agreed within 0.13 meV per atom in nine of ten, but about one magnetic run in fifty ended in another state."}, "notes": ["A learned potential took the relaxation's first steps, and DFT finished it. No distortion of lower symmetry was looked for, except any that an order of spins or orbitals brings, so the crystal may be unstable against one.", "The hull is built from a list of measured and predicted phases of these elements, in the same method. Most of those were relaxed by a learned potential and then loosely by DFT, which in a few left the potential's cell as it was.", "In our tests the cohesive energies of 22 transition metals missed by 0.4 eV per atom on average, and a compound carries its elements' errors in proportion.", "The states at the Fermi level are averaged over about 0.1 eV.", "A label such as La1 counts that element's sites, in the structure's order.", "The formation energy is relative to double hcp La, ferromagnetic fcc Ni and fcc Ag.", "Our list of phases has no other structure of this formula, so none was compared."], "caution": "Some of these results are doubtful; see the notes after them.", "structure": {"cell": {"a": 6.403, "b": 7.276, "c": 8.276, "beta": 109.51}, "sites": [["La", "2e", 0.0625, 0.25, 0.4207], ["La", "2e", 0.0791, 0.25, 0.8712], ["La", "4f", 0.4774, 0.0054, 0.2737], ["Ni", "2e", 0.7088, 0.25, 0.5538], ["Ag", "2e", 0.7151, 0.25, 0.0564]], "relaxed_in": "r²SCAN", "before_relaxation": {"source": "a calculated one from the Alexandria database", "space_group": "P2_1/m", "cell": {"a": 6.383, "b": 7.233, "c": 8.388, "beta": 109.81}, "sites": [["La", "2e", 0.0659, 0.25, 0.4189], ["La", "2e", 0.0793, 0.25, 0.8709], ["La", "4f", 0.481, 0.0046, 0.2759], ["Ni", "2e", 0.7103, 0.25, 0.5536], ["Ag", "2e", 0.7154, 0.25, 0.0559]]}}, "values": {"formation_energy_eV_per_atom": -0.177, "energy_above_hull_meV_per_atom": 27, "cohesive_energy_eV_per_atom": 4.05, "band_gap_eV": 0.0, "states_at_fermi_level_per_eV_per_atom": 0.79, "unenhanced_sommerfeld_coefficient_mJ_per_K2_per_mol_of_atoms": 1.87, "density_g_per_cm3": 6.6, "volume_Å3_per_atom": 30.29, "magnetic_order": "antiferromagnetic", "kind_of_order_is_decided_in_this_method": true, "net_moment_μB_per_formula_unit": 0.0, "dimensions_of_bonding": 3, "is_polar": false, "nearest_neighbours_Å": {"La–Ni": 2.83, "La–Ag": 3.09}, "neighbours": {"La1": "1 Ni at 2.83 Å, 1 Ag at 3.09 Å (Ni–La–Ag 88°) and 9 La at 3.68 to 4.04 Å [3 more Ni at 3.90 to 3.91 Å]", "La2": "1 Ni at 2.89 Å, 4 Ag (1 at 3.19, 1 at 3.84 and 2 at 3.85 Å) and 7 La at 3.69 to 3.90 Å", "La3": "2 Ni at 2.84 and 2.91 Å, 2 Ag at 3.19 and 3.25 Å and 9 La at 3.56 to 3.95 Å", "Ni": "6 La at 2.83 to 2.91 Å [trigonal prism]", "Ag": "9 La (6 at 3.09 to 3.25 and 3 at 3.84 to 3.85 Å)"}, "lowest_mixture_of_other_formulas": [{"formula": "La7Ni2Ag", "space_group": "P4/mbm", "share_of_atoms": 0.833, "formation_energy_eV_per_atom": -0.191, "structure_is_by_analogy": true}, {"formula": "LaAg", "space_group": "Pnma", "share_of_atoms": 0.167, "formation_energy_eV_per_atom": -0.268, "structure_is_by_analogy": true}], "energy_above_that_mixture_meV_per_atom": 27}, "notes_on_the_results": {"notes": ["DFT often gives a metal weak moments that the real one lacks, so this one's may not be real."]}, "run_times": {"relaxation_and_ground_state": ["The learned potential PET-OMat, first guess at the structure, which DFT may not use (12 atoms): 8 s on 4 vCPUs (AMD EPYC).", "r²SCAN single point, 2 runs (12 atoms): 21 s (96 k-points, light settings) and 69 s (24 k-points, spin-polarised) on 4 vCPUs (AMD EPYC).", "r²SCAN single point, 11 runs (12 atoms, spin-polarised): from 18 s (96 k-points, light settings) to 2.0 min (252 k-points) on 16 vCPUs (AMD EPYC), summing to 8.9 min.", "r²SCAN relaxation (12 atoms, 120 k-points, spin-polarised, 6 steps): 78 s on 16 vCPUs (AMD EPYC).", "r²SCAN single point with band energies (12 atoms, 252 k-points, bands at 176 k-points, spin-polarised): 3.9 min on 16 vCPUs (AMD EPYC).", "Together these used 3.9 vCPU-hours."]}}